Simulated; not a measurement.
{"formula": "Ba2MgAg3Bi4", "space_group": "P-4m2", "property": "phonon-limited electrical resistivity", "method": {"name": "An attempt at harmonic phonons and their coupling to the electrons by linear response in r²SCAN, without spin–orbit coupling", "program": "dft", "known_error": "In our tests, several metals that have been made had an imaginary phonon in PBEsol, and of the 48 that didn't, three had one in r²SCAN."}, "notes": ["The second relaxation and the linear response have no dispersion forces."], "values": {"resistivity_300K_microohm_cm": null}, "structure": {"cell": {"a": 4.925, "c": 12.104}, "sites": [["Ba", "2g", 0, 0.5, 0.2562], ["Mg", "1a", 0, 0, 0], ["Ag", "1b", 0.5, 0.5, 0], ["Ag", "2g", 0, 0.5, 0.6326], ["Bi", "1c", 0.5, 0.5, 0.5], ["Bi", "1d", 0, 0, 0.5], ["Bi", "2g", 0, 0.5, 0.8641]], "relaxed_in": "r²SCAN+rVV10", "starting_structure": "a calculated one from the Alexandria database"}, "ground_state": {"method": "r²SCAN+rVV10", "program": "dft", "energy_above_hull_meV_per_atom": 23, "magnetic_order": "none"}, "notes_on_the_results": {"notes": ["No value is given. In r²SCAN it has an imaginary harmonic phonon, of 1.0i meV at Γ, which is small enough to be an error of the meshes or the functional. Over the two modes of that frequency, Ag has 44% of the atoms' mean square displacement, Bi 38% and Mg 15%. That displacement is 100% in the plane of a and b. Of the mean square motion between Ag and its nearest neighbours (Bi), 2% is along the bonds and the rest across them. There were 2 runs, in which the phonons' mesh, the k-points and the Fermi surface's mesh stood for supercells of the following widths. At 12, 37 and 98 Å, a calculated phonon was imaginary, at 1.0i meV. At 12, 49 and 98 Å, the same happened. For the linear response, the crystal was first relaxed again in r²SCAN, where its volume is 2.1% larger. Spin–orbit coupling is left out, which may matter with Bi."]}, "run_times": {"this_property": ["r²SCAN single point, 2 runs (10 atoms): 6 s (32 k-points) and 21 s (294 k-points) on 4 vCPUs (Intel Xeon 6975P-C).", "r²SCAN relaxation (10 atoms, 128 k-points, 5 steps): 19 s on 4 vCPUs (AMD EPYC 9R45).", "r²SCAN DFPT electron–phonon coupling with its ground state, Boltzmann resistivity and Eliashberg equations, completed despite an imaginary phonon, 2 runs (10 atoms, 9-point q-mesh, 4,608-point fine k- and q-mesh): 19 min (243 k-points) and 22 min (576 k-points) on 60 vCPUs (Intel Xeon).", "Together these used 41 vCPU-hours."]}}